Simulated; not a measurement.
{"formula": "WRu3", "space_group": "P-6m2", "property": "dilute substitutional solute", "of": {"solute": "Al"}, "method": {"name": "r²SCAN supercell, relaxed in a fixed cell and corrected for its strain", "program": "dft", "known_error": "In pure non-magnetic metals, plain r²SCAN missed 22 measured heats of solution by 0.13 eV on average and up to 0.5, 32 changes of volume by 0.6 Å³ and up to 3.8, with transition metals' the worst, and 18 bindings with a vacancy by 0.07 eV and up to 0.2, and all three heats at saturation were 0.3 to 0.7 eV too high; no compound was checked."}, "notes": ["One atom of Al took the place of one of Ru or W in a supercell of 48 atoms that repeats every 9.5 Å, and the atoms were relaxed in the fixed cell. Each of three unlike sites was calculated.", "No site between the atoms was calculated. Each relaxation kept its starting symmetry, so a lower form with less would have been missed. Zero-point motion and the entropy of vibrations are left out.", "An element's sites are numbered in the order in which the structure lists them.", "The values leave out spin–orbit coupling."], "caution": "The crystal's structure or ground state is in some doubt; see the notes after the results.", "structure": {"cell": {"a": 2.737, "c": 8.707}, "sites": [["W", "1a", 0, 0, 0], ["Ru", "1b", 0, 0, 0.5], ["Ru", "2h", "1/3", "2/3", 0.2563]], "relaxed_in": "r²SCAN", "starting_structure": "an ordered model of a disordered alloy, made by putting other elements into a structure from the Materials Project or the Crystallography Open Database and relaxing it with the learned potential PET-OMat"}, "values": {"replaces": "Ru", "site": ["Ru", "1b", 0, 0, 0.5], "heat_of_solution_from_its_element_eV": -1.03, "chemical_potential_of_the_replaced_atom_for_that_heat_from_its_element_eV": -0.06, "heat_of_solution_at_saturation_eV": 0.66, "change_of_volume_Å3_per_solute_atom": 0.8}, "ground_state": {"method": "r²SCAN", "program": "dft", "energy_above_hull_meV_per_atom": 131, "magnetic_order": "none"}, "notes_on_the_results": {"notes": ["Its heat of solution on Ru1 is −1.03 eV, counted from fcc Al (space group Fm-3m), so dissolving it gives off heat. That is for the growth of the host that favours the solute most, with a chemical potential, counted from the element at 0 K, of −0.06 eV for Ru, in equilibrium with elemental W. It would be −0.82 eV on W and −0.71 eV on Ru2, in the growth that favours each. At saturation the heat on Ru1 is 0.66 eV, with chemical potentials, counted from the elements at 0 K, of −1.70 eV for Al and −0.06 eV for Ru, in equilibrium with elemental W and solid WRu₄Al₃ (structure by analogy). That heat depends on how stable solid WRu₄Al₃ really is, for which only a predicted structure was used. The higher that is, the less dissolves. The host lies 128 meV per atom above its competing phases, which set the chemical potentials. Its own atoms' are on average that much higher, and one element's may be several times that, which would shift the heats.", "Relaxing moves the nearest atoms: 12 Ru by 0.03 Å outwards on average. By the cell's stress and the host's bulk modulus, each atom of Al would swell the crystal by 0.8 Å³, or 6% of a mean atom's volume. No moment was put on the solute.", "The remaining notes are on the crystal's structure and ground state.", "The crystal lies 131 meV per atom above another structure of this formula, one from the Materials Project in space group P6_3/mmc."]}, "run_times": {"this_property": ["Choice of a supercell: 4 s on 16 vCPUs (AMD EPYC).", "r²SCAN single point, 3 runs (4 atoms, 2,592 k-points): 16 to 19 s each on 4 vCPUs (AMD EPYC), summing to 53 s.", "r²SCAN single point, 6 runs (48 atoms): from 45 s (25 k-points, spin-polarised) to 1.9 min (6×6×6 k-mesh) on 16 vCPUs (AMD EPYC), summing to 8.1 min.", "r²SCAN relaxation in a fixed cell, 6 runs (48 atoms, 25 k-points): from 31 s (5 steps) to 53 s (4 steps) on 16 vCPUs (AMD EPYC), summing to 3.8 min.", "Together these used 3.2 vCPU-hours.", "Its runs, timed or not, include those on the perfect crystal, but not any shared ones behind its elements' energies and its competing phases."]}}